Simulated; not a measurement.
{"film": "amorphous In–Ga–Zn oxide (In:Ga:Zn = 2:1:1)", "defect": "one added H", "method": "Plane-wave PAW DFT in VASP 6.6.1, with the potentials In_d, Ga_d_GW, Zn, O and H, at 450 eV, in a periodic amorphous cell of about 72 metal atoms, made self-consistent at the one k-point (¼, ¼, ¼). Each run begins with a rough one in PBEsol, which in a charged cell gives a BRMIX warning, as it starts from neutral atoms. Every run is a single point at a structure that r²SCAN relaxed in our DFT code, in a cell that a learned potential had quenched. A defect's structure is a minimum from a search about one site. It needn't be the lowest there, nor its charge the stable one. The cell has one defect for about 100 O, and a uniform background cancels any charge. Its O are matched to the perfect film's by the least movement, which also names any vacant site, and a distance from the defect is from the nearest of that site and its H. r²SCAN and LAK are meta-GGAs, and HSE06 is a screened hybrid. A shift is a core electron's binding energy, as XPS sees it, less its element's mean in the perfect cell. An initial-state shift has no hole, and is that of the depth of r²SCAN's 1s level, for the metals too. A shift with the hole comes from the cost in total energy of taking an electron from one atom's O 1s, In 3d, Ga 2p or Zn 2p shell and out of the cell, while the valence electrons relax, without spin, and the atoms and the other core electrons are held. That cost less the 1s level's depth is set against its mean over eight O, or two atoms of that metal, drawn at random from the perfect cell, and the difference is added to the initial-state shift. A defect's cell is aligned with the perfect one on the levels of the half of the atoms that lie furthest from the defect. The atoms described are any hydroxyl's O, the nearest metal to any H on metal and, where electrons are trapped, the nearby metal or pair of metals whose spheres gain most s electrons in r²SCAN. Beside an H, those must also match the metals that hold the electrons in our DFT code. If that leaves no O or no metal, the most changed one is added, which is that within 4 Å whose 1s level the defect moves most, up or down. In, Ga and Zn count as bonded to O within 2.65, 2.35 and 2.5 Å, and to H within 2.45, 2.2 and 2.25, and H to O within 1.3.", "film's_making": "The film is modelled by 8 cubic, periodic and stoichiometric cells of 171 atoms, with no surface and no hydrogen of their own. A learned potential cooled each from a melt, at 10 K/ps from 1,900 to 700 K, at no pressure. r²SCAN relaxed the cells to zero pressure, though a cube keeps a shear stress of about 1 GPa, and aged them: it put a vacancy (neutral, and +2) or a proton at each O, or a hydride beside each metal atom, relaxed, undid that and relaxed again, and kept any form that was over 0.04 eV lower with no O–O or metal–metal bond. A wider search can still find lower ones. A sputtered or ALD film isn't made so, and its structure may differ.", "known_errors": "An initial-state shift can have the wrong sign beside a defect: in our first 450 or so defects, r²SCAN's hole added 0.4 to 1.0 eV at a hydroxyl, and took 0.3 to 1.0 eV from a metal with trapped electrons, 0.2 ± 0.1 from a hydride's metal and 0.1 ± 0.2 from an O beside a vacancy. Beside a charged defect that was alone, with no free carriers, the shifts would be roughly 0.2 eV higher for each positive charge and lower for each negative one, which can be 100% of them, and that isn't added. The few drawn atoms leave the zero of the shifts with a hole unsure by about 0.04 eV, or 8% of a shift of 0.5 eV. In five defects' cells, a cutoff of 600 eV or four k-points moved r²SCAN's shifts by at most 0.01 eV, or 2% of their mean size. Between gases, such shifts were within about 5% of those of PySCF with all electrons, though each metal had only two or three gases. No larger cell was tried, and no second code has repeated a film.", "lab_check": "Against hydroxyls' measured O 1s shifts in eight crystalline hydroxides and oxyhydroxides, r²SCAN's were 14% (0.16 eV) off on average, mostly too small, which passes our bar of 25%. LAK's and HSE06's were 12% off. In amorphous InGaZnO₄, ZnGa₂O₄ and ZnAl₂O₄, seven separations of O 1s from a metal's line, less the same in that metal's own oxide, were 92% (0.23 eV) off in r²SCAN, which misses that bar, though the sources themselves scatter by 0.1 to 0.3 eV. The shifts of metal–metal bonds in GaSe and InSe had the right sign and were 33% too small, but are too few for a test. No shift at a vacancy or a hydride was checked.", "series": "XPS shifts: added H atoms in amorphous In–Ga–Zn oxide (In:Ga:Zn = 2:1:1)", "cell": {"name": "cell 8, site 152", "atoms_with_no_defect": "In36 Ga18 Zn18 O99", "side_Å": 12.94, "film's_density_g/cm³": 6.1}, "charge": "+1", "hydrogen_is": "a hydroxyl", "atoms_within_4_Å_of_the_defect_or_described_below,_by_their_numbers_in_this_cell,_xyz_in_Å": "H 171: 0.00 0.00 0.00; O 155: 0.79 0.46 0.36; O 166: -1.62 -0.78 -0.09; Zn 61: -0.47 -2.40 -0.28; O 152: 1.43 -2.06 0.16; In 8: 0.03 1.87 1.69; Ga 50: -2.23 0.33 -1.46; O 160: 1.42 -0.24 -2.31; In 19: 2.62 -0.40 -0.69; O 123: -0.98 1.39 -2.26; In 33: 1.62 -1.14 2.09; O 158: -0.46 -1.75 2.63; Ga 48: 0.80 1.39 -2.81; In 12: -2.32 -0.89 2.13; O 104: -1.43 2.94 0.43; O 107: 0.90 0.56 3.17; O 81: -1.88 1.21 2.54; O 168: -0.51 -2.72 -2.27; Zn 56: -0.67 3.27 -1.44; O 154: 3.42 -0.05 1.38; O 97: 2.08 2.95 0.90; O 75: 1.22 3.00 -2.11; Zn 60: 0.93 -1.63 -3.38; O 164: -3.62 1.38 -0.88", "about_this_form": ["The film doesn't go back once this defect is undone, so its changes include a lasting rearrangement."], "atoms": [{"line": "O 1s of atom 155", "is": "a hydroxyl's O", "neighbours_(and_how_many_O_each_metal_has)": "In at 2.08 Å (6 O), In at 2.29 Å (6 O), In at 2.51 Å (7 O); H at 0.982 Å", "from_the_defect_Å": 0.98, "in_the_perfect_film": "In at 2.04 Å (6 O), Zn at 2.09 Å (5 O), In at 2.23 Å (6 O), In at 2.26 Å (7 O)", "moved_from_there_Å": 0.22, "initial-state_shift_in_r²SCAN_eV": 0.12, "of_which_the_change_from_the_perfect_film_eV": 1.03, "shift_with_the_hole_eV": {"r²SCAN": 0.73, "LAK": 0.87, "HSE06": 0.71}}, {"line": "Zn 2p of atom 60", "is": "the most changed metal within 4 Å", "neighbours": "O at 1.82, 1.95, 2.01 and 2.12 Å; nearest metal Ga at 2.83 Å", "from_the_defect_Å": 3.87, "in_the_perfect_film": "O at 1.87, 1.90, 2.02 and 2.07 Å; nearest metal Ga at 2.88 Å", "moved_from_there_Å": 0.28, "initial-state_shift_in_r²SCAN_eV": 0.03, "of_which_the_change_from_the_perfect_film_eV": 0.28, "shift_with_the_hole_eV": {"r²SCAN": -0.05, "LAK": -0.05, "HSE06": -0.04}}], "other_atoms_within_4_Å": {"columns": "the atom (and its neighbours), its distance from the defect in Å, its initial-state shift in r²SCAN, and the change in that from the perfect film, in eV", "rows": ["O 166 (InGaZn) 1.80 -0.01 0.33", "Zn 61 (4 O, was 5 O) 2.46 -0.14 0.27", "O 152 (In3Zn) 2.52 -0.08 0.31", "In 8 (6 O) 2.52 -0.18 0.07", "Ga 50 (4 O) 2.68 -0.12 0.15", "O 160 (InGaZn, was InGaZn2) 2.72 -0.36 -0.39", "In 19 (6 O) 2.74 -0.45 -0.07", "O 123 (Ga2Zn) 2.83 -0.33 -0.07", "In 33 (7 O) 2.88 -0.10 0.26", "O 158 (In2Zn2) 3.19 -0.34 0.12", "Ga 48 (4 O) 3.23 -0.63 -0.15", "In 12 (6 O) 3.27 -0.27 0.14", "O 104 (In3Zn) 3.29 -0.01 -0.03", "O 107 (In3Zn) 3.34 -0.46 0.15", "O 81 (In4) 3.38 0.10 0.14", "O 168 (InGaZn2) 3.58 0.37 0.21", "Zn 56 (5 O) 3.64 -0.66 -0.04", "O 154 (In3Ga) 3.69 0.28 0.08", "O 97 (In4) 3.72 -0.13 0.05", "O 75 (InGaZn) 3.87 -0.46 0.04", "O 164 (InGaZn) 3.97 -0.12 0.00"]}, "initial-state_shifts_in_r²SCAN_of_the_cell's_98_O_other_than_a_hydroxyl's": {"mean_change_from_the_perfect_film_of_the_13_within_4_Å_eV": 0.07, "greatest_eV": {"here": 1.04, "at_the_same_sites_in_the_perfect_film": 1.08}, "number_over_+0.8_eV": {"here": 3, "at_the_same_sites_in_the_perfect_film": 3}}, "rough_addition_to_the_shifts_beside_the_defect_if_it_were_alone,_with_no_background_or_free_carriers,_as_a_point_charge_in_the_film's_calculated_static_permittivity_eV": 0.19, "mean_seconds_for_one_hole_on_16_vCPUs,_with_the_last_two_starting_from_r²SCAN's_orbitals": {"the start in PBEsol": 260, "r²SCAN": 488, "LAK": 579, "HSE06": 3032}, "run_times": ["r²SCAN ground state, with core levels and field gradients, in VASP, 2 runs (171 to 172 atoms): 701 to 1,074 s each on 16 vCPUs (AMD EPYC, Intel Xeon).", "single points with a core hole in r²SCAN, then LAK, then HSE06, in VASP, 2 runs (172 atoms): 3,645 to 5,075 s each on 16 vCPUs (Intel Xeon).", "LAK ground state, with core levels and field gradients, in VASP (172 atoms): 1,106 s on 16 vCPUs (AMD EPYC).", "HSE06 ground state, with core levels and field gradients, in VASP (172 atoms): 3,801 s on 16 vCPUs (Intel Xeon)."]}